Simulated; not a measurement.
{"formula": "Ta4Rh5Sb5", "space_group": "I-4", "property": "surface energy and band edges", "of": {"face": "(3 1 2)", "terminations": ["Rh, with Ta4Rh3Sb4 at 0.16 Å beneath it as cut", "RhSb, with Ta4Rh3Sb4 at 0.18 Å beneath it as cut"]}, "method": {"name": "r²SCAN on a slab, with HSE06 for the band edges that are marked so", "program": "dft", "known_error": "In our tests on ten faces, ionisation energies were on average 0.4 eV off in HSE06 and 0.8 in r²SCAN, and up to 1.1 and 1.7 too low (MgO), and seven faces' affinities 0.3 and 0.4 eV off on average, and up to 0.9 and 1.2; the surface energy is untested."}, "notes": ["The band edges given are the crystal's own.", "The surface stress is rough: in our test on one face of a metal, it went from 0.8 to 1.9 N/m with the mesh and the thickness.", "The slab's two sides differ, so its energy and stress are their means, and any pair of numbers is in the order of the terminations.", "The slab is bare and stoichiometric. A learned potential (PET-OMat) chose its cut and starting positions, from which r²SCAN relaxed it, with its middle held. A reconstruction may have been missed.", "The values leave out spin–orbit coupling."], "caution": "Some of these results are doubtful; see the notes after them.", "structure": {"cell": {"a": 9.673, "c": 6.176}, "sites": [["Ta", "8g", 0.0981, 0.1995, 0.2538], ["Rh", "2a", 0, 0, 0], ["Rh", "8g", 0.1082, 0.7142, 0.4778], ["Sb", "2c", 0, 0.5, 0.25], ["Sb", "8g", 0.0898, 0.2154, 0.7573]], "relaxed_in": "r²SCAN", "starting_structure": "a calculated one from the Open Quantum Materials Database", "slab": {"atoms": 112, "thickness_A": 17.4, "surface_cell": {"a": 7.5, "b": 17.88, "gamma": 82.2}}}, "values": {"mean_surface_energy_J_per_m2": 1.8, "ionisation_energy_eV": [4.83, 4.83], "electron_affinity_eV": [3.65, 3.65], "ionisation_energy_hse06_eV": [4.96, 4.93], "electron_affinity_hse06_eV": [3.38, 3.35], "work_function_eV": [4.37, 4.37], "mean_tensile_surface_stress_averaged_over_directions_N_per_m": 2.0, "outer_atoms_move_out_from_slab_middle_A": [{"Rh": -0.28}, {"Sb": 0.12, "Rh": -0.31}]}, "ground_state": {"method": "r²SCAN", "program": "dft", "energy_above_hull_meV_per_atom": 0, "magnetic_order": "none"}, "notes_on_the_results": {"notes": ["The slab has no gap, because its faces have states of their own or charge passes between them. Moments or a larger reconstruction could open a gap and lower the energy.", "The band edges in HSE06 rest on its gap for the crystal, of 1.58 eV. In our tests on eight semiconductors of Ru or Ir, HSE06's gaps were 0.3 eV wider than measured on average, and r²SCAN's were the nearer in six.", "HSE06 was run on a mesh that is coarse for a slab with no gap, so its band edges are less sure.", "The cut breaks 12.0 Ta–Sb (3.02 to 3.21 Å), 7.5 Rh–Sb (2.60 to 2.71 Å) and 6.0 Ta–Rh (2.57 to 2.66 Å) bonds per nm², for the two new faces together.", "Another cut of this face gives 1.84 J/m², as the mean of its two sides.", "The remaining notes are on the crystal's structure and ground state.", "Without spin–orbit coupling, a narrow gap in r²SCAN of a compound of Sb, Te, Hg or Tl can be too wide as well as too narrow."]}, "run_times": {"this_property": ["The learned potential PET-OMat, first guess at the structure, which DFT may not use (14 atoms): 8 s on 4 vCPUs (AMD EPYC).", "The learned potential PET-OMat, screening and relaxations of candidate slabs, 3 runs (at most 128 atoms): from 43 s (1 face) to 5.6 min (15 faces) on 16 vCPUs, summing to 7.2 min.", "r²SCAN single point, 31 runs: from 19 s (28 atoms, 24 k-points) to 18 min (112 atoms, 32 k-points, cell with vacuum) on 16 vCPUs, summing to 1.8 h.", "r²SCAN single point, 2 runs (14 atoms): 27 s (48 k-points) and 38 s (72 k-points) on 4 vCPUs (Intel Xeon).", "r²SCAN relaxation in a fixed cell, 16 runs (cell with vacuum): from 38 s (70 atoms, 3 k-points, 6 steps) to 21 min (112 atoms, 15 k-points, 5 steps) on 16 vCPUs, summing to 75 min.", "HSE06 single point with band energies (14 atoms, 81 k-points, bands at 5 k-points): 2.7 min on 16 vCPUs (Intel Xeon).", "r²SCAN single point with band energies, 2 runs (14 atoms, bands at 1 k-point): 13 s (45 k-points) and 18 s (81 k-points) on 4 vCPUs (Intel Xeon).", "r²SCAN single point with band energies, 2 runs (84 atoms, cell with vacuum): 8.5 min (15 k-points, bands at 14 k-points) and 9.4 min (12 k-points, bands at 17 k-points) on 16 vCPUs (Intel Xeon).", "HSE06 single point, 6 runs (cell with vacuum): from 4.2 min (56 atoms, 6 k-points) to 31 min (70 atoms, 6 k-points) on 16 vCPUs, summing to 81 min.", "Together these used 78 vCPU-hours.", "These runs were for 6 cuts of its faces together."]}}